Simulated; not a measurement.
{"formula": "RbCuCdO2", "space_group": "P2/c", "property": "Bader charges", "method": {"name": "r²SCAN, with Bader's analysis of the density", "program": "our DFT code", "known_error": "In our tests on over 100 crystals, our DFT code's and VASP's mean charges of an element differed by 0.01 e in the median, and by about 0.3 e at most, in perchlorates, where our DFT code's match a calculation with all the electrons."}, "notes": ["A Bader charge is not an oxidation state: in a salt it's usually smaller, and in an alloy it also counts how the atoms share the space.", "Our own script averages the atoms' charges, and gives any maximum of the density on a bond between two like atoms of a non-metal or metalloid to those atoms.", "The remaining notes are on the crystal's structure and ground state.", "r²SCAN binds monovalent Cu in oxides too weakly against divalent Cu and the metal, by about 0.1 eV for each Cu atom in our test against measurement. So it makes Cu₂O unstable against CuO and Cu, though the real one is stable.", "r²SCAN puts Cu's and Ag's filled d levels too high, so such a compound's gap is typically 0.8 to 1.5 eV too narrow, and can close."], "structure": {"cell": {"a": 6.362, "b": 4.597, "c": 6.445, "beta": 102.82}, "sites": [["Rb", "2e", 0, 0.2799, 0.25], ["Cu", "2b", 0.5, 0.5, 0], ["Cd", "2f", 0.5, 0.9815, 0.25], ["O", "4g", 0.2983, 0.2142, 0.9639]], "relaxed_in": "r²SCAN", "starting_structure": "a calculated one from the Alexandria database"}, "values": {"mean_charges_e": {"Rb": 0.85, "Cu": 0.48, "Cd": 1.06, "O": -1.19}, "mean_basin_volumes_Å3": {"Rb": 26.8, "Cu": 15.8, "Cd": 16.6, "O": 16.3}}, "ground_state": {"method": "r²SCAN", "program": "our DFT code", "energy_above_hull_meV_per_atom": 48, "magnetic_order": "none"}, "run_times": {"this_property": ["Our DFT code, r²SCAN single point with Bader charges (10 atoms, 200 k-points): 29 s on 4 vCPUs (Intel Xeon)."]}}